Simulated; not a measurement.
{"material": "amorphous SiO₂/largely crystalline HfO₂ with an oxide layer of 50% Ba and 50% In", "family": "dipole layers between amorphous silica and largely crystalline hafnia", "design": {"dopant": "In", "codopant": "Ba", "share": 50}, "added_cations_1e14_per_cm2": {"Ba": 3.63, "In": 3.63}, "method": "Learned potentials made this structure. NEP89 quenched the two films, and PET-MAD relaxed them, and then, with every mass set to 25 u, melted the middle of the stack at 5000 K, held it at 3200 K for 4.5 ps, cooled it to 1400 K in 9 ps and then to 100 K, and relaxed it. r²SCAN at 500 eV (PAW, Γ point, dipole correction) then relaxed it for up to 12 steps, towards 0.12 eV/Å. Atoms tagged 0 stayed where the potentials put them, and those tagged 2 moved as one body. The undoped stacks' and crystalline oxides' values were calculated beforehand in the DFT code, with the same PAW files. A threshold shift is the vacuum step of a blank, which is the same stack with a layer of HfO₂, less this stack's.", "check_against_measurements": "This method missed its check: for six elements, differences between mean shifts were 0.32 V off, where 0.25 was allowed and predicting no change gives 0.44. That supports a large change's direction, and not its size. The other quantities are unchecked. No measured shift was compared for Ba. No measured shift was compared for In.", "limits": "There is no silicon channel, gate metal or fixed charge, and the layer was put at the interface by hand. The potentials have no explicit long-range electrostatics. PET-MAD's energies favour large dipoles more than r²SCAN's do, so it probably exaggerates differences between layers. The slab's free faces can set its gap. The melt's height is fixed by an assumed volume for each oxide, which the added thickness mostly repeats.", "note": "This is one small glass. Its step scatters from glass to glass by 0.6 to 1.2 V, depending on the layer, so only the mean of many is a prediction. A state's shares are as the DFT code divides it among the atoms, and another division would give other shares.", "zero_of_the_shifts": "The blank only adds HfO₂ to HfO₂, which should shift nothing, yet its vacuum step lies 0.26 ± 0.05 V from that of the stack with no layer, for an unknown cause. So the zero of these shifts is unsure by about that much, and those from the blank were mostly more negative than the measured ones.", "threshold_shift_of_all_cells_V": {"mean": -0.942, "standard_error": 0.076, "cells": 127, "mean_from_the_stack_with_no_layer": -0.672}, "r2SCAN": {"vacuum_step_hafnia_less_silica_eV": 0.652, "slab_gap_eV": 3.247, "highest_filled_state_shares": {"Si": 0.0, "O": 0.94, "Hf": 0.04, "In": 0.0, "Ba": 0.02}, "lowest_empty_state_shares": {"Si": 0.03, "O": 0.56, "Hf": 0.06, "In": 0.31, "Ba": 0.05}, "threshold_shift_V": -1.049, "largest_force_left_eV_per_angstrom": 0.074, "dopants": {"Ba": {"effective_coordination_number": 6.25, "oxygen_bond_angstrom": 2.766, "share_of_its_oxygens_on_Si": 0.41, "share_of_its_oxygens_on_Hf": 0.74}, "In": {"effective_coordination_number": 4.15, "oxygen_bond_angstrom": 2.088, "share_of_its_oxygens_on_Si": 0.35, "share_of_its_oxygens_on_Hf": 0.65}}, "Si_O_Si_bridges": 42, "oxygens_on_one_Si": 12, "O_O_bonds": 0}, "structure_from_the_learned_potentials": {"cell_angstrom": [10.5, 10.5, 30.0], "elements": "Si O O Si Si Si Si O O Si Si O Si O O O O O O Si O O Si O O O O Si O Si O Si O O O O O O Si O O O Si O Si O Si Si O Si O Si Si O O Si O O O O O O O Si O Si O O O O O O O O O O Hf O O O O O O Hf Hf O Hf Hf Hf Hf O Hf O O Hf Hf Hf O O O O O O Hf Hf O O O O O O O Hf O O Hf O O O O O Hf O Hf O O O O O O O Hf O Hf O Hf Hf O O O Hf O Hf Hf In O Ba O O In O O In O O In Ba O Ba O Ba O", "tags": "111001111100101010001101100110101000101010111000011100101001101101110101111211211211111112111211211121221121112122111221211122121221121121112211111111111111111111", "positions_angstrom": [[1.256, 1.562, 13.611], [4.529, 4.524, 10.538], [5.268, 7.936, 11.427], [3.596, 3.694, 6.396], [5.059, 10.08, 8.216], [7.968, 3.407, 11.916], [0.213, 4.17, 12.732], [9.397, 7.426, 14.061], [7.78, 9.945, 15.556], [1.356, 6.805, 12.018], [6.963, 6.134, 7.983], [6.933, 4.547, 8.274], [9.191, 7.908, 12.546], [4.485, 0.013, 5.006], [6.602, 4.145, 12.346], [4.47, 0.942, 7.52], [2.348, 1.222, 12.448], [0.477, 1.61, 7.663], [4.698, 9.013, 7.068], [1.615, 8.083, 6.855], [7.926, 1.824, 12.104], [10.243, 5.776, 9.134], [4.222, 6.594, 6.349], [0.368, 3.905, 11.158], [8.224, 3.776, 10.362], [10.227, 4.294, 7.005], [6.672, 10.283, 8.382], [5.24, 9.541, 10.927], [4.419, 2.794, 12.5], [5.058, 1.201, 6.002], [1.03, 3.207, 13.752], [3.952, 9.093, 5.604], [9.993, 0.05, 9.514], [4.401, 7.62, 5.068], [2.312, 8.982, 5.646], [0.42, 6.954, 6.782], [0.839, 5.624, 13.092], [8.428, 6.353, 7.281], [4.391, 3.278, 9.455], [5.656, 6.439, 7.091], [10.485, 7.593, 11.619], [4.059, 3.789, 7.944], [3.722, 1.588, 11.691], [3.451, 2.129, 10.167], [7.278, 3.274, 9.15], [4.502, 2.638, 5.552], [7.608, 0.792, 7.483], [0.862, 3.185, 7.48], [8.03, 2.126, 8.355], [6.831, 7.765, 10.764], [10.347, 0.986, 13.186], [0.844, 4.89, 9.94], [9.959, 5.845, 7.521], [2.048, 3.235, 6.38], [7.855, 7.134, 11.847], [10.395, 0.1, 7.917], [6.876, 7.006, 9.363], [1.39, 3.783, 8.907], [3.802, 5.15, 5.748], [4.376, 9.599, 9.568], [4.739, 0.307, 11.745], [8.996, 0.065, 7.054], [0.807, 8.907, 15.408], [4.991, 4.267, 12.095], [0.916, 9.347, 7.656], [6.651, 10.056, 16.737], [5.869, 2.594, 9.569], [8.738, 9.424, 12.583], [6.688, 1.162, 6.167], [1.82, 5.972, 10.683], [2.917, 7.122, 7.264], [9.098, 4.035, 12.977], [3.737, 10.298, 20.832], [1.375, 3.29, 20.221], [9.388, 2.238, 20.069], [6.68, 0.142, 24.995], [9.058, 0.671, 18.715], [9.83, 10.171, 17.103], [8.61, 5.918, 23.354], [7.734, 6.436, 19.107], [3.214, 1.356, 17.58], [9.874, 3.878, 22.613], [6.506, 4.466, 15.965], [3.968, 0.99, 15.674], [7.494, 5.796, 17.15], [7.197, 10.094, 18.283], [9.535, 7.502, 19.349], [5.799, 5.88, 20.148], [0.089, 2.243, 21.688], [5.208, 5.718, 23.864], [9.058, 7.343, 21.324], [5.616, 2.196, 21.808], [4.598, 8.731, 19.015], [3.521, 9.309, 23.822], [5.818, 9.871, 20.196], [10.28, 5.821, 22.057], [7.547, 7.496, 22.648], [3.794, 2.397, 20.652], [1.816, 1.047, 15.073], [6.19, 1.34, 20.044], [6.592, 4.719, 24.838], [10.345, 5.502, 19.849], [0.312, 7.419, 23.118], [5.44, 9.76, 23.804], [2.692, 8.619, 19.928], [6.546, 8.216, 20.969], [7.354, 2.584, 22.905], [6.156, 5.988, 22.129], [4.088, 2.907, 15.378], [3.432, 7.621, 21.482], [1.932, 2.381, 22.739], [0.819, 7.954, 20.44], [2.684, 0.453, 22.567], [6.006, 7.789, 23.974], [1.328, 4.303, 17.7], [9.306, 8.564, 15.798], [3.77, 5.149, 20.232], [6.326, 0.174, 22.187], [4.566, 4.005, 22.841], [3.082, 9.398, 16.495], [3.454, 6.45, 24.366], [2.92, 3.936, 21.807], [9.186, 4.709, 17.079], [1.326, 10.452, 16.882], [8.489, 9.175, 23.266], [9.833, 0.71, 22.709], [0.553, 1.661, 18.142], [8.845, 2.305, 24.944], [9.299, 9.546, 20.001], [1.781, 5.544, 22.332], [4.401, 1.196, 23.391], [10.099, 3.539, 18.475], [5.416, 6.085, 17.962], [8.122, 0.834, 23.825], [1.8, 10.015, 18.757], [10.154, 9.182, 21.978], [8.247, 3.961, 24.039], [5.674, 8.812, 16.51], [1.241, 0.654, 20.939], [6.249, 4.044, 20.334], [2.404, 7.577, 23.122], [1.399, 9.508, 22.87], [2.315, 1.476, 19.428], [4.237, 7.669, 17.311], [1.956, 5.423, 19.305], [4.233, 10.068, 14.242], [0.892, 5.85, 15.846], [6.879, 9.426, 10.694], [2.539, 7.196, 18.367], [2.702, 8.697, 14.484], [5.899, 0.961, 16.378], [3.71, 6.718, 15.528], [9.33, 0.446, 11.385], [8.49, 2.272, 17.658], [9.9, 7.472, 17.392], [4.651, 4.822, 15.105], [5.475, 2.935, 18.182], [7.7, 7.252, 15.947], [8.131, 2.262, 15.125], [2.43, 7.733, 12.715], [6.11, 8.086, 14.031], [4.534, 5.394, 13.132]]}, "structure_after_r2SCAN": {"cell_angstrom": [10.5, 10.5, 30.0], "elements": "Si O O Si Si Si Si O O Si Si O Si O O O O O O Si O O Si O O O O Si O Si O Si O O O O O O Si O O O Si O Si O Si Si O Si O Si Si O O Si O O O O O O O Si O Si O O O O O O O O O O Hf O O O O O O Hf Hf O Hf Hf Hf Hf O Hf O O Hf Hf Hf O O O O O O Hf Hf O O O O O O O Hf O O Hf O O O O O Hf O Hf O O O O O O O Hf O Hf O Hf Hf O O O Hf O Hf Hf In O Ba O O In O O In O O In Ba O Ba O Ba O", "tags": "111001111100101010001101100110101000101010111000011100101001101101110101111211211211111112111211211121221121112122111221211122121221121121112211111111111111111111", "positions_angstrom": [[1.073, 1.357, 13.564], [4.484, 4.467, 10.58], [5.162, 7.923, 11.362], [3.596, 3.694, 6.396], [5.059, 10.08, 8.216], [7.85, 3.262, 11.94], [0.105, 3.962, 12.747], [9.03, 7.115, 14.126], [7.231, 9.509, 15.661], [1.172, 6.623, 12.098], [6.963, 6.134, 7.983], [6.933, 4.547, 8.274], [8.965, 7.71, 12.646], [4.485, 0.013, 5.006], [6.523, 4.071, 12.396], [4.47, 0.942, 7.52], [2.303, 1.109, 12.511], [0.477, 1.61, 7.663], [4.698, 9.013, 7.068], [1.615, 8.083, 6.855], [7.694, 1.679, 12.015], [10.198, 5.731, 9.137], [4.222, 6.594, 6.349], [0.275, 3.796, 11.152], [8.139, 3.731, 10.411], [10.227, 4.294, 7.005], [6.672, 10.283, 8.382], [5.191, 9.542, 10.954], [4.35, 2.723, 12.557], [5.058, 1.201, 6.002], [0.933, 3.006, 13.766], [3.952, 9.093, 5.604], [9.947, 0.008, 9.49], [4.401, 7.62, 5.068], [2.312, 8.982, 5.646], [0.42, 6.954, 6.782], [0.712, 5.419, 13.157], [8.428, 6.353, 7.281], [4.349, 3.243, 9.472], [5.656, 6.439, 7.091], [10.269, 7.359, 11.737], [4.059, 3.789, 7.944], [3.645, 1.523, 11.746], [3.429, 2.081, 10.207], [7.246, 3.26, 9.153], [4.502, 2.638, 5.552], [7.608, 0.792, 7.483], [0.862, 3.185, 7.48], [8.03, 2.126, 8.355], [6.73, 7.727, 10.764], [10.227, 0.92, 12.894], [0.761, 4.816, 9.969], [9.959, 5.845, 7.521], [2.048, 3.235, 6.38], [7.65, 7.012, 11.86], [10.395, 0.1, 7.917], [6.839, 7.032, 9.334], [1.39, 3.783, 8.907], [3.802, 5.15, 5.748], [4.367, 9.664, 9.577], [4.684, 0.252, 11.843], [8.996, 0.065, 7.054], [0.279, 8.545, 15.536], [4.922, 4.188, 12.145], [0.916, 9.347, 7.656], [6.081, 9.576, 16.825], [5.833, 2.571, 9.531], [8.648, 9.261, 12.675], [6.688, 1.162, 6.167], [1.714, 5.878, 10.747], [2.917, 7.122, 7.264], [9.001, 3.809, 13.003], [3.157, 9.752, 20.975], [0.746, 2.812, 20.342], [8.79, 1.75, 20.161], [6.048, -0.39, 25.089], [8.444, 0.203, 18.811], [9.29, 9.708, 17.241], [7.977, 5.387, 23.449], [7.106, 6.012, 19.153], [2.578, 0.986, 17.633], [9.242, 3.346, 22.708], [5.913, 4.056, 16.044], [3.451, 0.571, 15.754], [6.918, 5.394, 17.196], [6.623, 9.582, 18.374], [8.875, 7.056, 19.444], [5.158, 5.45, 20.237], [-0.535, 1.718, 21.801], [4.575, 5.187, 23.958], [8.434, 6.829, 21.42], [4.966, 1.654, 21.948], [3.978, 8.266, 19.092], [2.888, 8.778, 23.917], [5.205, 9.365, 20.296], [9.633, 5.292, 22.163], [6.914, 6.965, 22.743], [3.177, 1.886, 20.746], [1.358, 0.665, 15.034], [5.565, 0.838, 20.157], [5.96, 4.188, 24.933], [9.681, 5.011, 19.949], [-0.32, 6.888, 23.213], [4.808, 9.229, 23.898], [2.066, 8.169, 20.012], [5.902, 7.671, 21.043], [6.721, 2.053, 22.999], [5.514, 5.472, 22.224], [3.62, 2.471, 15.347], [2.759, 7.092, 21.542], [1.299, 1.85, 22.834], [0.19, 7.467, 20.485], [2.052, -0.078, 22.661], [5.373, 7.258, 24.069], [0.694, 3.883, 17.842], [8.763, 8.148, 15.906], [3.14, 4.634, 20.308], [5.693, -0.358, 22.282], [3.933, 3.474, 22.936], [2.563, 9.052, 16.575], [2.821, 5.918, 24.461], [2.288, 3.422, 21.895], [8.552, 4.22, 17.143], [0.776, 10.093, 16.958], [7.856, 8.644, 23.36], [9.2, 0.178, 22.804], [-0.058, 1.253, 18.207], [8.212, 1.774, 25.038], [8.656, 9.071, 20.126], [1.148, 5.013, 22.426], [3.768, 0.664, 23.485], [9.473, 3.097, 18.587], [4.808, 5.648, 18.026], [7.49, 0.303, 23.919], [1.238, 9.597, 18.813], [9.514, 8.657, 22.096], [7.614, 3.43, 24.134], [5.127, 8.31, 16.585], [0.659, 0.161, 21.008], [5.686, 3.642, 20.359], [1.771, 7.046, 23.216], [0.766, 8.977, 22.965], [1.687, 1.063, 19.503], [3.65, 7.205, 17.387], [1.305, 5.028, 19.456], [3.796, 9.7, 14.326], [0.326, 5.418, 15.959], [6.836, 9.395, 10.718], [1.933, 6.751, 18.436], [2.172, 8.409, 14.594], [5.337, 0.498, 16.53], [3.108, 6.257, 15.604], [9.075, 0.239, 11.326], [7.836, 1.784, 17.76], [9.276, 6.987, 17.486], [4.075, 4.418, 15.13], [4.888, 2.495, 18.316], [7.186, 6.777, 15.907], [7.403, 1.98, 15.26], [2.243, 7.573, 12.766], [5.527, 7.609, 14.053], [4.403, 5.246, 13.229]]}, "run_times": ["melt and quench of 2 cells with the learned potential PET-MAD, 64 runs (162 atoms): 2,210 to 11,181 s each on 4 vCPUs (AMD EPYC, Intel Xeon).", "r²SCAN relaxation, 127 runs (162 atoms): 112 to 1,257 s each on 16 vCPUs (AMD EPYC, Intel Xeon).", "HSE06 single point, 4 runs (162 atoms): 539 to 985 s each on 16 vCPUs (AMD EPYC, Intel Xeon)."]}